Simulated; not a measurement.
{"formula": "BaTiO3", "space_group": "P4mm", "property": "point defect", "of": {"defect": "interstitial Ti"}, "method": {"name": "r²SCAN supercell at one k-point, searched from several starting structures in PBEsol, relaxed in VASP, given its energies by single points in our DFT code, corrected for its size, and set against HSE06's band edges, with VASP's changes of energy in a larger supercell of 130 atoms", "program": "VASP 6.6.1 for the supercells' structures, with our DFT code for their energies, our DFT code for the band edges and the permittivity, and pydefect 0.10.1 for the correction", "known_error": "This sort of defect wasn't checked systematically, but donors' levels deeper than 0.1 eV were 0.4 eV from measured ones on average, and anion vacancies' 0.6 eV; formation energies were 0.5 eV off for Schottky and Frenkel pairs, nearly all in halides, and a like calculation of neutral oxygen vacancies was 0.8 eV off; those tests had no larger supercell. All those tests but the oxygen vacancies' had VASP's energies for the supercells, and not our DFT code's. The cells weren't relaxed again in our DFT code, which would usually change the energies only slightly. A capture's relaxation and emission peak are more sensitive to that."}, "notes": ["Charges from +4 to +2 were calculated, in a supercell of 60 atoms whose images lie 9.8 Å apart. There, at one mean-value k-point, away from Γ, VASP relaxed 14 defect structures with PBEsol, and then, with r²SCAN, the best at each charge that the defect held. A relaxation stops, often at its first step in the second functional, once it is predicted to gain under 4 meV more in the first or 8 meV in the second, and that gain is counted. One that runs out of steps may have up to 50 meV left. The size correction (after Kumagai and Oba) uses a static permittivity taken as 21 to over 200 by axis. In our DFT code's perturbation theory with r²SCAN a polar vibration is imaginary, at 129i cm⁻¹, so the crystal has no static permittivity of its own, and that vibration is taken as real and very soft.", "Where Ti has a partly filled d or f shell, its levels are less sure, since r²SCAN misplaces such a shell.", "Each charge's spin was chosen in PBEsol, at a k-point that splits degenerate levels, so a higher one may be the true one. Only its likeliest places were calculated, so a lower one may have been missed. Only the nearest neighbours are listed, so longer bonds may be left out. In such a compound of Ti, HSE06's gap may be too wide as well as too narrow, and the levels' depths err with it. The edges' error also passes into the formation energies of charged states, and of those with a shallow or localised carrier.", "The remaining notes are on the crystal's structure and ground state.", "The gap in r²SCAN is typically 20 to 30% too narrow, by our tests."], "caution": "Some of these results are doubtful; see the notes after them.", "structure": {"cell": {"a": 3.972, "c": 4.113}, "sites": [["Ba", "1a", 0, 0, 0], ["Ti", "1b", 0.5, 0.5, 0.4819], ["O", "1b", 0.5, 0.5, 0.0391], ["O", "2c", 0.5, 0, 0.5222]], "relaxed_in": "r²SCAN", "starting_structure": "a measured one from the Crystallography Open Database"}, "values": {"host_band_gap_eV": 3.31, "stable_charges": [4, 3, 2], "further_charges_may_be_stable": true, "transition_levels": [{"charges": "+4/+3", "above_valence_band_eV": 2.47, "below_conduction_band_eV": 0.84}, {"charges": "+3/+2", "above_valence_band_eV": null, "below_conduction_band_eV": null}], "formation_energy_with_fermi_level_at_valence_band_top_eV": {"+4": -8.4, "+3": -5.92, "+2": null}, "formation_energy_with_fermi_level_in_mid_gap_eV": -1.77, "growth_for_these_energies": {"favours_the_defect": "most", "chemical_potentials_from_elements_at_0_K_eV": {"Ti": -0.27}, "in_equilibrium_with": ["solid Ti₂O from the Materials Project", "solid Ba₂TiO₄ from the Materials Project"]}, "opposite_growth": {"chemical_potentials_from_elements_at_0_K_eV": {"Ti": -8.86}, "in_equilibrium_with": ["O₂ gas at 1000 K and 1 bar", "solid Ba₂TiO₄ from the Materials Project"], "adds_to_formation_energy_eV": 8.59}, "unpaired_electrons": {"+4": 0, "+3": 1}, "capture_of_a_carrier": {"charge_before": 3, "captures": "hole", "zero_phonon_line_eV": 2.47, "relaxation_energy_eV": 0.87, "mean_phonon_energy_meV": 57, "huang_rhys_factor": null, "classical_barrier_to_nonradiative_capture_eV": 0.74, "emission_peak_if_radiative_eV": 1.6, "emission_width_at_300_K_eV": 0.59}}, "ground_state": {"method": "r²SCAN", "program": "our DFT code", "energy_above_hull_meV_per_atom": 0, "magnetic_order": "none"}, "notes_on_the_results": {"notes": ["By its imaginary polar vibration the perfect crystal would distort at 0 K, and these numbers are for the undistorted form.", "Aligned by the mean electrostatic potential, HSE06's valence-band top lies 0.71 eV below r²SCAN's, and its conduction-band bottom 0.42 eV above r²SCAN's, whose gap is 2.18 eV with the supercell's settings. Unless it is said below, a deep level stays put while those edges move, so its depth changes by that edge's shift.", "The formation energies and levels are from single points in our DFT code with r²SCAN, at the same k-point, on the structures that VASP relaxed: the perfect cell's and the defect's at charges of +4, +3 and +2. The elements' energies are our DFT code's too, as the chemical potentials are. The structures, the spins, the orbitals that decide which states count, the band masses, the changes in the larger supercell and the relaxation that follows a capture are VASP's. So are r²SCAN's own gap and band edges above, and the energy by which the perfect crystal traps a carrier, which therefore compares only roughly with the energies here.", "With r²SCAN, VASP also relaxed the states that are stable or nearly so in a larger supercell, of 130 atoms whose images lie 12.6 Å apart, and corrected them likewise. That changed their energies by −0.04 eV at +4 and −0.09 eV at +3. The results include those changes, while the structures, the relaxation that follows a capture and any other state's energy are the first cell's. Counting from the valence-band top, the first cell alone gave (+4/+3) at 2.52 eV; (+3/+2) not settled; (+2/+1) not settled; (+1/0) not settled.", "The level (+3/+2) isn't given: a further electron may well be held like the one before it, but this method can't show how deeply. It isn't known whether the defect can turn negative.", "At a charge of +4, it has 5 O at 1.80 to 2.07 Å, and one O atom has moved 0.9 Å towards it. At a charge of +3, with one unpaired electron and 71% of the atoms' spin on one Ti, it has 4 O at 1.90 Å.", "From its element at 0 K, whatever else that would form, it costs 0.27 eV less.", "At a charge of +3 the defect can capture a hole from the valence-band top, which frees 2.47 eV. The atoms then move, by 8.2 amu^½ Å in mass-weighted distance, and give 0.87 eV to phonons, so the emission peaks at 1.60 eV. Of that relaxation, 0.43 eV is the correction for the cell's size, mostly for the ions' polarisation beyond it. The motion and its forces are only those within the cell. By the forces that set off that motion, the phonons' mean energy is 57 meV, and so the Huang–Rhys factor is 15. That makes the band 0.53 eV wide at half its height in the cold, and 0.59 eV at 300 K. The two states' parabolas cross 0.74 eV up, which is the classical barrier to capture without light. Any error in HSE06's gap passes into these energies. Stiff modes rule the phonons' mean energy, and far softer ones the atoms' motion, so that Huang–Rhys factor can't be trusted. The hole is taken from its band's edge, though by this method it first traps itself in this crystal, by perhaps 0.20 eV, which would lower the zero-phonon line by as much. In our tests in GaN, this method's emission peaks were 0.15 to 0.9 eV too low.", "These further numbers aren't settled. By r²SCAN's own states, at +4, +3 and +2, (+3/+2) lies 0.48 eV inside the conduction band.", "Whether a charge more negative than +2 is stable isn't known, since that turns on an energy that this method can't give.", "These numbers aren't settled, and are only for information. With the Fermi level at the valence-band top, the formation energy came out at −2.62 eV or less at a charge of +2, 0.69 eV or less at +1 and 4.00 eV or less at 0. A bound isn't a run's energy, but that of the next charge with a weakly bound carrier added.", "O₂ is taken as no richer than at 1000 K and 1 bar, and all else is at 0 K. With the Fermi level less than 2.10 eV above the valence-band top its energy is below zero, so it would form until it had pushed the Fermi level back.", "Another form of this crystal is 2 meV per atom lower, so this one may be unstable to a distortion that this supercell can't hold."]}, "run_times": {"this_property": ["Our DFT code, r²SCAN single point, 5 runs: from 5 s (5 atoms, 128 k-points) to 62 s (61 atoms, 1 k-point, spin-polarised, charged cell) on 4 vCPUs, summing to 2.7 min.", "Our DFT code, HSE06 single point (5 atoms, 128 k-points): 11 s on 16 vCPUs (AMD EPYC).", "Our DFT code, r²SCAN single point with band energies (5 atoms, 250 k-points, bands at 4 k-points): 5 s on 4 vCPUs (AMD EPYC).", "Our DFT code, r²SCAN DFPT Γ-point phonons, permittivity and Born charges with their ground state (5 atoms, 250 k-points, further k-points of its own for the field's response): 31 s on 4 vCPUs (Intel Xeon).", "pydefect, finite-size charge corrections, 21 runs: 2 to 4 s each on 4 vCPUs, summing to 53 s.", "Its runs, timed or not, include those on the perfect crystal, and any on an element, but not those behind its hull of competing phases."]}}